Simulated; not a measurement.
{"formula": "AgCuF3", "space_group": "P-1", "property": "magnetic ground state among collinear orders", "method": {"name": "r²SCAN", "program": "dft", "known_error": "On insulators without a U in our tests, it told rightly whether a magnet has a net moment or is an antiferromagnet in 124 of 135, missed measured ordered moments by 0.4 μB on average, and gave an order to 9 of 22 that really have none."}, "notes": ["The moments are spins alone, and a site's is that within a sphere whose radius is about 0.4 of its atom's shortest bond.", "A label such as Cu1 counts that element's sites, in the structure's order."], "caution": "Some of these results are doubtful; see the notes after them.", "values": {"magnetic_order": "antiferromagnetic", "kind_of_order_is_decided_in_this_method": true, "net_moment_μB_per_formula_unit": 0.0, "site_moments_μB": {"Cu1": [0.74, -0.74], "Cu2": [0.74, -0.74], "Cu3": [0.74, -0.74], "Cu4": [0.74, -0.74], "F1": [0.06, -0.06], "F2": [0.06, -0.06], "F3": [0.06, -0.06], "F6": [0.06, -0.06]}, "list_of_orders": [{"order": "the ground state's order (spins opposed in all of the Cu1–Cu3 pairs at 3.78 Å, all of the Cu2–Cu4 pairs at 3.78 Å, none of the Cu1–Cu2 pairs at 4.03 Å and none of the Cu1–Cu3 pairs at 4.07 Å)", "energy_meV_per_magnetic_atom": -27}, {"order": "spins opposed in all of the Cu1–Cu3 pairs at 3.78 Å, all of the Cu2–Cu4 pairs at 3.78 Å, half of the Cu1–Cu2 pairs at 4.03 Å and none of the Cu1–Cu3 pairs at 4.07 Å", "energy_meV_per_magnetic_atom": -22}, {"order": "spins opposed in all of the Cu1–Cu3 pairs at 3.78 Å, all of the Cu2–Cu4 pairs at 3.78 Å, none of the Cu1–Cu2 pairs at 4.03 Å and all of the Cu1–Cu3 pairs at 4.07 Å", "energy_meV_per_magnetic_atom": -16.4}, {"order": "spins opposed in all of the Cu1–Cu3 pairs at 3.78 Å, all of the Cu2–Cu4 pairs at 3.78 Å, all of the Cu1–Cu2 pairs at 4.03 Å and all of the Cu1–Cu3 pairs at 4.07 Å", "energy_meV_per_magnetic_atom": -6.1}, {"order": "parallel spins", "energy_meV_per_magnetic_atom": 0}]}, "structure": {"cell": {"a": 5.555, "b": 5.553, "c": 8.08, "alpha": 89.12, "beta": 89.38, "gamma": 85.67}, "sites": [["Ag", "2i", 0.034, 0.5031, 0.2503], ["Ag", "2i", 0.4647, 0.0123, 0.7502], ["Cu", "1a", 0, 0, 0], ["Cu", "1b", 0, 0, 0.5], ["Cu", "1e", 0.5, 0.5, 0], ["Cu", "1h", 0.5, 0.5, 0.5], ["F", "2i", 0.0261, 0.9229, 0.7277], ["F", "2i", 0.1867, 0.2674, 0.9644], ["F", "2i", 0.2336, 0.3126, 0.5357], ["F", "2i", 0.2858, 0.7868, 0.4519], ["F", "2i", 0.2922, 0.7917, 0.044], ["F", "2i", 0.4938, 0.4202, 0.2279]], "relaxed_in": "r²SCAN", "starting_structure": "a calculated one from the Materials Project"}, "ground_state": {"method": "r²SCAN", "program": "dft", "energy_above_hull_meV_per_atom": 0}, "notes_on_the_results": {"notes": ["By their coarse meshes of k-points, the list's energies can be several meV off.", "Spins are opposed in all of the Cu1–Cu3 pairs at 3.78 Å and in all of the Cu2–Cu4 pairs at 3.78 Å. The spins form alternating (1 −1 0) layers, 3.8 Å apart. The pairs that F bridges at over 140° are Cu–F–Cu at 3.78 Å (150 to 151°), all opposed; and Cu–F–Cu at 4.04 Å (155°) and 4.07 Å (157°), all parallel.", "This is the lowest state found from 34 collinear starts. The list's distances and energies, per Cu, are from rougher runs with fewer k-points, on the structure relaxed from parallel spins. With the two compared states relaxed and with the full k-points, this state lies 29 meV per Cu below parallel spins. The list leaves out further states, from −11.8 up.", "Without a U, the gap in r²SCAN of a compound with moments on an open d shell can be several times too narrow."]}}